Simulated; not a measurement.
{"formula": "CuNbO3", "space_group": "P2_1/c", "property": "point defect", "of": {"defect": "O vacancy", "site": ["O", "4e", 0.247, 0.6215, 0.0056]}, "method": {"name": "DD-RSH-CAM supercell at one k-point, with the atoms held where r²SCAN left them after a search in PBEsol, and corrected for its size", "program": "VASP 6.6.1, with our DFT code for the band gap and the permittivities, and pydefect 0.10.1 for the correction", "known_error": "Seven anion vacancies' levels were 0.2 eV from measured ones on average."}, "notes": ["Only the nearest neighbours are listed, so longer bonds may be left out.", "The remaining notes are on the crystal's structure and ground state.", "A real form can lie above another if it is made at high pressure or temperature. DFT can also misrank two forms, as r²SCAN puts rutile above anatase, and hcp Co above bcc.", "r²SCAN binds monovalent Cu in oxides too weakly against divalent Cu and the metal, by about 0.1 eV for each Cu atom in our test against measurement. So it makes Cu₂O unstable against CuO and Cu, though the real one is stable.", "r²SCAN puts Cu's and Ag's filled d levels too high, so such a compound's gap is typically 0.8 to 1.5 eV too narrow, and can close."], "caution": "Some of these results are doubtful; see the notes after them.", "values": {"host_band_gap_eV": 2.37, "stable_charges": [2, 0], "further_charges_may_be_stable": true, "transition_levels": [{"charges": "+2/0", "above_valence_band_eV": 1.83, "below_conduction_band_eV": 0.55}]}, "structure": {"cell": {"a": 5.65, "b": 5.115, "c": 7.685, "beta": 95.35}, "sites": [["Cu", "4e", 0.2403, 0.2303, 0.0025], ["Nb", "4e", 0.2584, 0.732, 0.2815], ["O", "4e", 0.0527, 0.0646, 0.8079], ["O", "4e", 0.247, 0.6215, 0.0056], ["O", "4e", 0.437, 0.0549, 0.1917]], "relaxed_in": "r²SCAN", "starting_structure": "a measured one from the Crystallography Open Database"}, "ground_state": {"method": "r²SCAN", "program": "our DFT code", "energy_above_hull_meV_per_atom": 73, "magnetic_order": "none"}, "notes_on_the_results": {"notes": ["Charges from +2 to 0 were calculated, in a supercell of 80 atoms whose images lie 10.2 Å apart. There, at one mean-value k-point, away from Γ, VASP relaxed nine defect structures with PBEsol, and then, with r²SCAN, the best at each charge that the defect held. A relaxation stops, often at its first step in the second functional, once it is predicted to gain under 4 meV more in the first or 8 meV in the second, and that gain is counted. One that runs out of steps may have up to 50 meV left. The size correction (after Kumagai and Oba) uses a static permittivity of 35 to 54 by axis. Of three sites it is on the one that is lowest at a charge of +2, by 0.26 and 0.30 eV in PBEsol. Its other charges were started only there, and on another site its levels may differ. Of the six sites that O has, only three were calculated.", "VASP then ran DD-RSH-CAM on three of the defect's structures and on the perfect cell, with the atoms held. Those are the states that were stable in r²SCAN or might become so, and the hybrid hasn't tested any other charge. The valence-band top is the perfect cell's highest level, moved by r²SCAN's step from its k-point to the true top, and the gap of 2.4 eV is DD-RSH-CAM's by our DFT code. DD-RSH-CAM's share of exact exchange falls from 100% at short range to 11% at long range, which is the inverse of the crystal's electronic permittivity, and is half way between at 0.3 Å. Where a band edge is made of d levels whose shell isn't full, DD-RSH-CAM's gap can be far too wide: by 1 to 3 eV in the monoxides from MnO to NiO (Liu et al., 2020, J. Phys.: Condens. Matter 32, 015502). In our tests it is 0.7 eV too wide in TiO₂, whose shell is empty, and in LiCoO₂, whose cobalt has no moment, it is 6.5 eV where HSE06 gives 4.2. In our tests DD-RSH-CAM gives Cu₂O its measured gap, but makes those of CuCl, CuBr and CuI 0.5 to 0.8 eV too wide.", "As the Fermi level rises through the gap, the defect's charge goes from +2 to 0. (+2/0) lies 1.83 eV above the valence-band top and 0.55 eV below the conduction-band bottom. It takes more than one electron at once (negative U), and there the charge +1 lies 0.26 eV higher. No negative state was found to be stable in the gap.", "Counting from the valence-band top, the study from r²SCAN's energies, in HSE06's gap of 1.8 eV, has (+2/0) at 1.33 eV. That puts (+2/0) 0.49 eV below HSE06's conduction-band bottom.", "At a charge of +2, its 2 nearest Nb (at first 1.89 to 2.19 Å away) move by 0.2 to 0.5 Å outwards, and its nearest Cu (at first 2.00 Å away) moves about 0.3 Å outwards. At a charge of 0, one Cu atom nearby moves 1.3 Å towards the site, and then has 3 O at 2.01 to 2.44 Å and 1 Cu at 2.36 Å, while one other Cu atom moves 0.8 Å towards the site.", "At a charge of +1, DD-RSH-CAM leaves a force of 1.7 eV/Å, net of any in the perfect cell, on an atom of a localised state that misses being stable by 0.26 eV, so that state might gain up to some tenths of an eV by relaxing.", "No run was made at a negative charge, since the search stops where PBEsol shows no level of the defect's own for more electrons, so such a state isn't ruled out.", "The remaining notes are on the crystal's structure and ground state.", "The crystal's relaxation began in space group Pc with 20 atoms in the primitive cell, and ended within 0.03 Å of the higher symmetry of space group P2_1/c.", "Another structure of this formula, a measured one (COD 1530352) in space group C2/m, lies 41 meV per atom below the crystal."]}, "run_times": {"this_property": ["Our DFT code, r²SCAN DFPT permittivity and Born charges with their ground state (20 atoms, 96 k-points, further k-points of its own for the field's response): 64 s on 16 vCPUs (AMD EPYC).", "Our DFT code, RPA@r²SCAN dielectric matrix at one q-point with its ground state (20 atoms, 2 k-points, 923 empty bands, 150 eV screening cutoff): 24 s on 16 vCPUs (Intel Xeon).", "Our DFT code, DD-RSH-CAM single point (20 atoms, 72 k-points): 5.4 min on 16 vCPUs (Intel Xeon).", "Our DFT code, DD-RSH-CAM's screened stand-in single point with band energies (20 atoms, 72 k-points, bands at 4 k-points): 8.2 min on 16 vCPUs (Intel Xeon).", "Our DFT code, r²SCAN single point (20 atoms, 48 k-points): 16 s on 4 vCPUs (Intel Xeon).", "Our DFT code, r²SCAN single point (20 atoms, 168 k-points): 8 s on 16 vCPUs (AMD EPYC).", "Our DFT code, HSE06 single point with band energies (20 atoms, 72 k-points, bands at 4 k-points): 2.9 min on 16 vCPUs (Intel Xeon).", "Our DFT code, r²SCAN single point with band energies (20 atoms, 80 k-points, bands at 4 k-points): 19 s on 4 vCPUs (Intel Xeon).", "Our DFT code, r²SCAN DFPT Γ-point phonons, permittivity and Born charges with their ground state (20 atoms, 96 k-points, further k-points of its own for the field's response): 1.9 min on 16 vCPUs (AMD EPYC).", "pydefect, finite-size charge corrections, 12 runs: 2 to 3 s each on 4 vCPUs (AMD EPYC), summing to 31 s.", "Its runs, timed or not, include those on the perfect crystal, and the semilocal search for the defect's structures."]}}